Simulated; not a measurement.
{"formula": "Na2InGaBr4", "space_group": "P2/m", "property": "relaxed structure and formation energy", "method": {"name": "r²SCAN+rVV10", "program": "dft"}, "notes": ["A learned potential took the relaxation's first steps, and DFT finished it. No distortion of lower symmetry was looked for, except any that an order of spins or orbitals brings, so the crystal may be unstable against one.", "The hull is built from a list of measured and predicted phases of these elements, in the same method. Most of those were relaxed by a learned potential and then loosely by DFT, which in a few left the potential's cell as it was.", "A label such as Na1 counts that element's sites, in the structure's order.", "The formation energy is relative to bcc Na, fcc In, α-Ga and solid Br₂.", "Our list of phases has no other structure of this formula, so none was compared.", "The gap of a halide in r²SCAN+rVV10 is typically 25 to 35% too narrow, by our tests."], "values": {"formation_energy_eV_per_atom": -1.164, "energy_above_hull_meV_per_atom": 90, "cohesive_energy_eV_per_atom": 2.9, "band_gap_eV": 2.53, "gap_is_direct": false, "least_direct_gap_eV": 2.77, "density_g_per_cm3": 3.91, "volume_Å3_per_atom": 29.21, "magnetic_order": "none", "dimensions_of_bonding": 3, "is_polar": false, "nearest_neighbours_Å": {"Na–Br": 2.93, "Ga–Br": 3.17, "In–Br": 3.23}, "neighbours": {"Na1": "6 Br (2 at 3.00 and 4 at 3.01 Å) [NaBr₆ octahedron, angles 87 to 93°]", "Na2": "6 Br (4 at 2.93 and 2 at 2.94 Å) [NaBr₆ octahedron, angles 87 to 93°]", "In": "6 Br (2 at 3.23 and 4 at 3.24 Å) [InBr₆ octahedron, angles 82 to 98°]", "Ga": "6 Br (4 at 3.17 and 2 at 3.18 Å) [GaBr₆ octahedron, angles 83 to 97°]", "Br1": "3 Na (2 at 2.93 and 1 at 3.00 Å), 1 Ga at 3.18 Å and 2 In at 3.24 Å", "Br2": "3 Na (1 at 2.94 and 2 at 3.01 Å), 2 Ga at 3.17 Å and 1 In at 3.23 Å"}, "lowest_mixture_of_other_formulas": [{"formula": "NaBr", "space_group": "Fm-3m", "share_of_atoms": 0.375, "formation_energy_eV_per_atom": -1.8, "structure_is_from": "the Materials Project"}, {"formula": "NaGaBr3", "space_group": "P2_1/m", "share_of_atoms": 0.312, "formation_energy_eV_per_atom": -1.26, "structure_is_by_analogy": true}, {"formula": "InBr", "space_group": "Cmcm", "share_of_atoms": 0.25, "formation_energy_eV_per_atom": -0.741, "structure_is_from": "the Materials Project"}, {"formula": "Ga", "share_of_atoms": 0.062}], "energy_above_that_mixture_meV_per_atom": 90}, "structure": {"cell": {"a": 7.422, "b": 4.268, "c": 7.775, "beta": 108.42}, "sites": [["Na", "1a", 0, 0, 0], ["Na", "1e", 0.5, 0.5, 0], ["In", "1f", 0, 0.5, 0.5], ["Ga", "1g", 0.5, 0, 0.5], ["Br", "2m", 0.267, 0, 0.78], ["Br", "2n", 0.2495, 0.5, 0.227]], "relaxed_in": "r²SCAN+rVV10", "before_relaxation": {"source": "a calculated one from the Alexandria database", "space_group": "P2/m", "cell": {"a": 7.643, "b": 4.402, "c": 7.81, "beta": 109.03}, "sites": [["Na", "1a", 0, 0, 0], ["Na", "1e", 0.5, 0.5, 0], ["In", "1f", 0, 0.5, 0.5], ["Ga", "1g", 0.5, 0, 0.5], ["Br", "2m", 0.2662, 0, 0.7769], ["Br", "2n", 0.251, 0.5, 0.2301]]}}, "notes_on_the_results": {"notes": ["Through its 6 Br, Na1 shares edges with 6 Na, 4 In and 2 Ga, and corners with 6 Ga. Through its 6 Br, Na2 shares edges with 6 Na, 2 In and 4 Ga, and corners with 6 In. Through its 6 Br, In shares edges with 6 Na, 2 In and 4 Ga, and corners with 6 Na. Through its 6 Br, Ga shares edges with 6 Na, 4 In and 2 Ga, and corners with 6 Na.", "No moments survive from a start with parallel spins.", "The band gap is indirect, from the zone-boundary point k = (0, 0, 0.5) to the zone-boundary point k = (0.5, 0.5, −0.5). The least direct gap lies at the zone-boundary point k = (0, 0, 0.5). Here k is in the reciprocal axes of the conventional cell."], "on_the_method": {"known_error": "On compounds with a large volume per atom in our tests, it missed measured formation enthalpies by 0.06 eV per atom and volumes by 1.7% on average. Its competing phases and elements may have used any of our builds. Put on one zero, their energies agreed within 0.13 meV per atom in nine of ten, but about one magnetic run in fifty ended in another state."}}, "run_times": {"relaxation_and_ground_state": ["The learned potential PET-MAD, first guess at the structure, which DFT may not use (8 atoms): 13 s on 4 vCPUs (Intel Xeon).", "r²SCAN+rVV10 single point (8 atoms, 36 k-points, spin-polarised): 15 s on 4 vCPUs (Intel Xeon).", "r²SCAN+rVV10 relaxation (8 atoms, 36 k-points, 6 steps): 20 s on 4 vCPUs (Intel Xeon).", "r²SCAN+rVV10 relaxation (8 atoms, 168 k-points, 2 steps): 10 s on 16 vCPUs (Intel Xeon).", "r²SCAN+rVV10 single point with band energies (8 atoms, 48 k-points, bands at 109 k-points): 14 s on 16 vCPUs (Intel Xeon).", "r²SCAN+rVV10 single point with band energies, 2 runs (8 atoms, 48 k-points): 10 s (bands at 48 k-points) and 10 s (bands at 17 k-points) on 4 vCPUs (Intel Xeon).", "Together these used 11 vCPU-minutes."]}}